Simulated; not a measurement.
{"formula": "Rb2CoFeS4", "space_group": "Fddd", "property": "lattice thermal conductivity", "of": {"temperature_K": 600}, "method": {"name": "the phonons' Boltzmann equation with three-phonon, four-phonon and isotope scattering but none by electrons or spins, and wave-like tunnelling between branches, on forces from r²SCAN+rVV10", "program": "The DFT code, phono3py 4.13 and FourPhonon 1.3, with our own scripts for the force constants", "known_error": "In our tests near 300 K, some in PBEsol, crystals that were too anharmonic for this method or had imaginary modes came out at 0.3 to 4 times the measured value."}, "notes": ["The crystal is taken as perfectly ordered, and any mixing of its elements on one kind of site, as in a solid solution, would usually lower the conductivity, and greatly if their masses differ widely.", "The supercells' electrons are smeared by 0.2 eV, which weakens any anomaly that comes from the Fermi surface.", "Wavevectors q are in the reciprocal axes of the conventional cell.", "The remaining notes are on the crystal's structure and ground state.", "Without a U, r²SCAN+rVV10 can turn an insulating sulfide or selenide with moments into a metal, as r²SCAN did GaV₄S₈ in our tests, though most such metals had no gap in HSE06 either.", "r²SCAN+rVV10 can give a metal moments that are too large, or that the real one lacks, and can choose the wrong order."], "caution": "Some of these results are doubtful; see the notes after them.", "values": {"conductivity_W_per_m_K": null}, "structure": {"origin_choice": 2, "cell": {"a": 5.402, "b": 13.082, "c": 23.124}, "sites": [["Rb", "16g", 0.125, 0.125, 0.447], ["Co", "8a", 0.125, 0.125, 0.125], ["Fe", "8b", 0.125, 0.125, 0.625], ["S", "32h", 0.1258, 0.2799, 0.9279]], "relaxed_in": "r²SCAN+rVV10", "starting_structure": "a calculated one from the Alexandria database"}, "ground_state": {"method": "r²SCAN+rVV10", "program": "dft", "energy_above_hull_meV_per_atom": 22, "magnetic_order": "ferrimagnetic", "kind_of_order_is_decided_in_this_method": false}, "notes_on_the_results": {"notes": ["The conductivity isn't settled, since in displacements as large as thermal motion's at 600 K the cubic forces are 33.3% of the harmonic ones, and we trust force constants of the lattice at rest only up to 30%. Its phonons' widths are on average 7.6% of their frequencies. The fitted force constants give no imaginary phonon.", "The solution itself came to 0.75 W/(m K), as a mean over directions. That and the figures below may be far off, and count as no values. In our tests, crystals that were too anharmonic mostly came out at 0.4 to 0.9 times their measured conductivities, but CuI at 4 times. The force constants were fitted to the forces in 86 randomly displaced supercells, without the long-range forces of Born charges, which need a gap.", "By direction, the solution came to 1.43 W/(m K) along a, 0.51 along b and 0.33 along c.", "The forces are those of the ferrimagnetic state that was calculated, at 0 K. Heat that the spins carry is left out, and so is their scattering of phonons. That scattering would lower the lattice's part, above all where the spins are disordered. In r²SCAN+rVV10 the crystal has no gap, or one of under 0.1 eV. Heat that electrons carry, which is most of a good metal's, is left out, and so is their scattering of phonons. In our test, InAs, InSb and black phosphorus, whose calculated gaps are under 0.1 eV, came within 13% of their measured conductivities. Cu, TiC and θ-TaN came within 15% of the lattice's part in published calculations that have that scattering, but W was 4 times as high. Al was about 2 to 3.5 times as high as published even without it. TiN, HfN, TaC and NbC, which were checked for their high values, were 4 to 9 times as high as published lattice parts.", "The heat capacity is 1.59 MJ/(m³ K). In displacements as large as classical thermal motion's, the cubic forces are 33% of the harmonic ones. The strongest bonds set that figure, which says little of a loosely held atom. Over all the modes, most of which carry little heat, the phonons' widths are on average 7.6% of their frequencies. Four-phonon collisions make 19% of the scattering of those that carry the heat.", "Half of the heat is carried by phonons below 46 cm⁻¹, and nine tenths below 185, in a spectrum that reaches 394 and whose widest gap runs from 220 to 254. Half is carried by free paths of over 3.2 nm, in modes that hold 3.0% of the heat capacity. Half is carried by phonons that are faster than 2.0 km/s, and half by those that live longer than 1.8 ps. These medians follow whichever modes still carry the heat, so more scattering can raise them. Those figures are of the mean over directions. In the worst one, half of the heat is carried by modes that hold 0.28% of the heat capacity, and the carriers' velocities have a median component that way of 1.2 km/s, and their lifetimes a median of 3.2 ps. In the best, those are 3.6%, 1.9 km/s and 1.1 ps.", "By frequency, in steps of 25 cm⁻¹ from zero, the shares of the heat are 20, 33, 12, 5, 8, 3, 6, 5 and 4%, with 4% above 225. By branch, counted from the lowest at each wavevector, the first 6 carry 16, 15, 16, 7, 6 and 3%, and the other 42 together 37%.", "These are the 8 modes with the largest shares of the heat on this mesh of 540 wavevectors, each with its number of equivalent wavevectors, its frequency, speed and lifetime, and their joint share: branch 3 at q = (0, 1/5, 0), ×2, 15 cm⁻¹, 2.9 km/s, 28 ps, 2.7%; branch 3 at q = (1/9, 0, 1/3), ×4, 31 cm⁻¹, 3.9 km/s, 5.5 ps, 2.1%; branch 3 at q = (1/9, 0, 0), ×2, 31 cm⁻¹, 4.3 km/s, 5.8 ps, 1.7%; branch 4 at q = (1/9, 1/5, 1/3), ×8, 37 cm⁻¹, 3.6 km/s, 2.5 ps, 1.3%; branch 3 at q = (1/9, 1/5, 0), ×4, 36 cm⁻¹, 4.1 km/s, 3.3 ps, 1.3%; branch 2 at q = (1/9, 1/5, 0), ×4, 18 cm⁻¹, 2.2 km/s, 9.5 ps, 1.1%; branch 2 at q = (1/9, 1/5, 1/3), ×8, 20 cm⁻¹, 2.0 km/s, 6.1 ps, 1.0%; branch 3 at q = (0, 1/5, 1/3), ×4, 19 cm⁻¹, 2.5 km/s, 8.5 ps, 1.0%. The modes nearest Γ also stand for the longer waves that the mesh misses, so their shares, and those of the lowest frequencies, depend on the mesh. The four-phonon rates are sampled at random, so the lifetime and share of a mode that is scattered mostly that way can be far off.", "It would be 20% higher without four-phonon scattering, the same with one isotope of each element, and 1% lower by relaxation times, which treat every collision as resisting the flow. Tunnelling between modes gives 26% of it, or 0.19 W/(m K), which is left out of the shares of the heat above. Our own correction for the longest sound waves, which phono3py's mesh samples poorly, gives 6% of the conductivity. In grains of 100 nm, whose walls scatter every phonon, it is 0.71 W/(m K), or 95% as much. That includes 0.19 W/(m K) of tunnelling, which was calculated again with the walls' scattering added to the modes' widths. Of the heat in those grains, tunnelling aside, half is carried below 50 cm⁻¹ and nine tenths below 185, and the lowest three branches carry 43%. With tunnelling, the conductivity within such a grain is 1.37 W/(m K) along a, 0.45 along b and 0.30 along c. Tunnelling isn't calculated again for the mean values without four-phonon scattering and with one isotope of each element, but is held at 0.19 W/(m K).", "By the fitted force constants, the lowest optical mode at Γ is 23 cm⁻¹, moving the atoms mostly along a, with 40% of its kinetic energy on Rb, 35% on S, 13% on Fe and 12% on Co; and the lowest mode of the waves that double the cell, at the zone-boundary point q = (0, 0, 1), is 13 cm⁻¹, with 38% of its kinetic energy on Rb, 33% on S, 15% on Co and 14% on Fe. Under 40 cm⁻¹ the fit can be off by tens of cm⁻¹, and can hide a weak instability. A mode can be low because its atoms are heavy, so these shares needn't show which atom is held most loosely.", "At 600 K its phonons are strongly damped. Heat then also shifts their frequencies, which is left out, and can change the value by a third or more.", "Its harmonic spectrum, by frozen waves, has a mode of 639i cm⁻¹ at q = (1/2, 1/2, 1/2). Harmonic force constants are symmetric, but those from this crystal's frozen waves depart from that by up to 8 eV/Å², where under 0.01 is usual. So the waves' forces are unsound, perhaps because the electrons didn't keep one state as the atoms moved, and they don't show whether the crystal would distort. The same may have spoilt the numbers here. r²SCAN can invent an imaginary mode in a magnetic metal: in our test it gave a stable ferromagnet (hcp Co) a large one, in two programs. In those waves only one wavevector has an imaginary mode, as in that test, so it may well be invented, and the same error may be in the other modes.", "The remaining notes are on the crystal's structure and ground state.", "The magnetic order is undecided, since the lowest states are too close to rank with confidence."]}, "run_times": {"this_property": ["Drawing of randomly displaced supercells: 2 s on 4 vCPUs (AMD EPYC).", "r²SCAN+rVV10 single point, 90 runs (spin-polarised): from 45 s (48 atoms, 16 k-points) to 11 min (80 atoms, 16 k-points) on 16 vCPUs, summing to 3.9 h.", "phono3py and FourPhonon, phonon Boltzmann transport with three-phonon scattering and randomly sampled four-phonon processes, after a fit of force constants to given forces (16 atoms, 540 three-phonon q-points): 4.5 min on 16 vCPUs (AMD EPYC).", "Together these used 63 vCPU-hours."]}}